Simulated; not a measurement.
{"formula": "Na6MnI2Br6", "space_group": "Fm-3m", "property": "magnetic ground state among collinear orders", "method": {"name": "r²SCAN+U+rVV10 (U = 1.7 eV on Mn)", "program": "dft", "known_error": "On oxides and halides with a U in our tests, it told rightly whether a magnet has a net moment or is an antiferromagnet in 158 of 184, missed measured ordered moments by 0.3 μB on average, and gave an order to 10 of 11 that really have none. Its competing phases and elements may have used any of our builds. Put on one zero, their energies agreed within 0.13 meV per atom in nine of ten, but about one magnetic run in fifty ended in another state."}, "notes": ["The moments are spins alone, and a site's is that within a sphere whose radius is about 0.4 of its atom's shortest bond.", "The values with spin–orbit coupling rest on a further run, with no atom moved and the spins started along c. All the others leave it out.", "In our tests on five chlorides and bromides, the gap in r²SCAN with a U was up to 1.5 eV too narrow."], "caution": "Some of these results are doubtful; see the notes after them.", "structure": {"cell": {"a": 12.069}, "sites": [["Na", "24d", 0, 0.25, 0.25], ["Mn", "4a", 0, 0, 0], ["I", "8c", 0.25, 0.25, 0.25], ["Br", "24e", 0.2272, 0, 0]], "relaxed_in": "r²SCAN+U+rVV10 (U = 1.7 eV on Mn)", "starting_structure": "a calculated one, made by putting other elements into a structure from the Materials Project or the Crystallography Open Database and relaxing it with the learned potential PET-OMat"}, "values": {"magnetic_order": "antiferromagnetic", "kind_of_order_is_decided_in_this_method": false, "net_moment_μB_per_formula_unit": 0.0, "site_moments_μB": {"Mn": [4.6, -4.6]}, "with_spin_orbit": {"sizes_of_spin_moments_μB": {"Mn": 4.6}}, "without_it_on_the_same_k_points": {"sizes_of_spin_moments_μB": {"Mn": 4.6}}, "list_of_orders": [{"order": "the ground state's order (spins opposed in 2/3 of the Mn–Mn pairs at 8.53 Å)", "energy_meV_per_magnetic_atom": -0.3}, {"order": "spins opposed in half of the Mn–Mn pairs at 8.53 Å", "energy_meV_per_magnetic_atom": -0.3}, {"order": "parallel spins", "energy_meV_per_magnetic_atom": 0}]}, "ground_state": {"method": "r²SCAN+U+rVV10", "program": "dft", "energy_above_hull_meV_per_atom": 33}, "notes_on_the_results": {"notes": ["By their coarse meshes of k-points, the list's energies can be several meV off.", "The magnetic order is undecided, since the lowest states are too close to rank with confidence. One of them has a net moment of 5.0 μB per formula unit, and the values are for another. Spins are opposed in 2/3 of the Mn–Mn pairs at 8.53 Å and in none at 12.07 Å. The spins form alternating (100) layers, 6.0 Å apart. With its spins parallel, the net moment is 5.00 μB per formula unit, which counts the spin outside the spheres too. The spins lie 8.5 Å or more apart and hardly couple, so they would be paramagnetic at all but the lowest temperatures.", "This is the lowest state found from three collinear starts. The list's distances and energies, per Mn, are from rougher runs with fewer k-points, on the structure relaxed from parallel spins. With the full k-points, and relaxed only where that promised a gain, this state lies 0.3 meV per Mn below parallel spins. Relaxing this order promised next to no gain, so its structure is the one to which the parallel start relaxed. The gap depends on the order: in r²SCAN+U+rVV10 and on the same k-points, another state, with a net moment of 5.0 μB per formula unit, has a gap that is 0.16 eV narrower. In the rougher runs, an opposed order at −0.3 meV per Mn has a gap in r²SCAN+U+rVV10 that is 0.21 eV wider than parallel spins'."]}}